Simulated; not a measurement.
{"formula": "CsLu7Se11", "space_group": "Cmce", "property": "relaxed structure and ground state", "method": {"name": "PBE+D3", "program": "dft", "in_general": "The crystal is relaxed with density functional theory in a plane-wave PAW code, using PBE+D3, with spin. That is PBE, a GGA functional, with the D3(BJ) correction for dispersion forces. DFT starts from a learned potential's guess (PET-MAD or PET-OMat) where that lies near the starting structure, and from the starting structure too where the guess goes far. A few collinear magnetic orders are tried wherever a moment survives, and the relaxation keeps the starting symmetry unless such an order lowers it. All this is at 0 K, for perfectly ordered crystals, without zero-point energy, spin–orbit coupling or a Hubbard U."}, "structure": {"cell": {"a": 15.763, "b": 13.777, "c": 19.403}, "sites": [["Cs", "8f", 0, 0.0857, 0.0946], ["Lu", "8c", 0.25, 0.25, 0], ["Lu", "8d", 0.3745, 0, 0], ["Lu", "8f", 0, 0.0938, 0.6751], ["Lu", "16g", 0.1265, 0.1739, 0.329], ["Lu", "16g", 0.2464, 0.0825, 0.8405], ["Se", "8e", 0.25, 0.2586, 0.25], ["Se", "8f", 0, 0.0773, 0.4119], ["Se", "8f", 0, 0.2375, 0.2456], ["Se", "16g", 0.1233, 0.1652, 0.5818], ["Se", "16g", 0.1248, 0.1697, 0.9178], ["Se", "16g", 0.1283, 0.0009, 0.7476], ["Se", "16g", 0.2486, 0.0856, 0.4171]], "relaxed_in": "PBE+D3", "starting_structure": "a measured one from the Crystallography Open Database", "before_relaxation": {"space_group": "Cmce", "cell": {"a": 15.849, "b": 13.858, "c": 19.509}, "sites": [["Cs", "8f", 0, 0.0869, 0.0931], ["Lu", "8c", 0.25, 0.25, 0], ["Lu", "8d", 0.3752, 0, 0], ["Lu", "8f", 0, 0.0953, 0.6754], ["Lu", "16g", 0.1266, 0.1742, 0.3281], ["Lu", "16g", 0.2456, 0.0816, 0.8405], ["Se", "8e", 0.25, 0.2606, 0.25], ["Se", "8f", 0, 0.0756, 0.4104], ["Se", "8f", 0, 0.237, 0.2459], ["Se", "16g", 0.1244, 0.1634, 0.5818], ["Se", "16g", 0.1264, 0.1703, 0.9175], ["Se", "16g", 0.1288, 0.0015, 0.7468], ["Se", "16g", 0.2468, 0.0861, 0.417]]}}, "values": {"volume_Å3_per_atom": 27.72, "density_g_per_cm3": 7.02, "formation_energy_eV_per_atom": -1.807, "band_gap_eV": 1.35, "least_direct_gap_eV": 1.46, "magnetic_order": "none"}, "measured": ["Measured at an unlisted temperature: a = 15.849 Å, b = 13.858 Å and c = 19.509 Å (Lin et al., Inorganic Chemistry, 2012; COD 4328907). The relaxed volume is 1.7% smaller. In the measured cell, the relaxed fractional coordinates put every atom within 0.04 Å of its measured place."], "notes_on_the_results": {"notes": ["Relaxed CsLu₇Se₁₁: space group Cmce, 76 atoms in the primitive cell, 27.72 Å³ per atom, 7.02 g/cm³", "Neighbours: Cs has 11 Se at 3.60 to 4.12 Å. Lu1, Lu2, Lu3 and Lu4 have 6 Se at 2.70 to 2.90 Å [LuSe₆ octahedron, angles 85 to 98°]. Lu5 has 6 Se at 2.71 to 2.84 Å and 1 Lu at 3.51 Å [LuSe₆ octahedron, angles 85 to 95°]. Se1 has 4 Lu (2 at 2.74 and 2 at 2.81 Å). Se2 has 5 Lu (2 at 2.82, 2 at 2.89 and 1 at 2.90 Å). Se3 has 3 Lu (1 at 2.70 and 2 at 2.71 Å) and 1 Cs at 3.60 Å. Se4 and Se6 have 4 Lu at 2.77 to 2.84 Å and 1 Cs at 3.86 to 3.95 Å. Se5 has 3 Lu (1 at 2.71, 1 at 2.76 and 1 at 2.77 Å) and 2 Cs at 4.04 and 4.12 Å. Se7 has 4 Lu (1 at 2.75, 2 at 2.78 and 1 at 2.85 Å) and 1 Cs at 3.97 Å.", "Formation energy: −1.807 eV per atom, from bcc Cs (space group Im-3m), hcp Lu (space group P6_3/mmc) and trigonal Se (space group P3_121).", "Magnetism: no moments survive from a start with parallel spins.", "Band gap (PBE+D3): 1.35 eV, indirect, from Γ to the zone-boundary point k = (1, 0, 0). The least direct gap is 1.46 eV, at Γ. Here k is in the reciprocal axes of the conventional cell."]}, "run_times": {"this_calculation": ["The learned potential PET-MAD, first guess at the structure, which DFT may not use (76 atoms): 16 s on 4 vCPUs (AMD EPYC).", "PBE+D3 single point, 2 runs (76 atoms): 59 s (18 k-points) and 72 s (8 k-points, spin-polarised) on 16 vCPUs.", "PBE+D3 relaxation (76 atoms, 8 k-points, 5 steps): 52 s on 16 vCPUs (AMD EPYC).", "PBE+D3 single point with band energies, 2 runs (76 atoms, 8 k-points): 70 s (bands at 8 k-points) and 2.0 min (bands at 12 k-points) on 16 vCPUs.", "s-dftd3, D3 dispersion energies at several volumes (76 atoms): 1 s on 4 vCPUs (Intel Xeon).", "Together these used 1.7 vCPU-hours."]}}